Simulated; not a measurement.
{"series": "V on Zr's site in different crystals", "what_changes": "the host, in order of its band gap", "about": "These values are gathered from the members' own records, and the series may have further members that aren't given here. A pair of members is compared in the methods that have both. The methods disagree on it if two put it in opposite orders, each by more than any stated margin, and it's otherwise too close to tell if one is within that margin. Signs are counted likewise. A percentage is null where the mean size is within the margin. Agreement between methods doesn't show that they're right.", "quantities": [{"quantity": "the donor level, at which it stops being positive, in eV below the conduction-band bottom", "methods_and_checks": ["Each member is one guest atom in a supercell at one k-point, corrected for the cell's size, and usually by a larger cell in r²SCAN, which in narrow gaps has four. With VASP its structures were searched for in PBEsol and relaxed in r²SCAN, with rVV10 where that is named. The hybrids HSE06 and DD-RSH-CAM, in our DFT code, start mainly from those and from each other's, and r²SCAN's levels are set against HSE06's band edges, so the three aren't independent. Spin–orbit coupling is left out. Where an element has several sites, members may be on different ones. A value that isn't settled is left out, and the members' own records have further doubts. On 104 measured levels r²SCAN was 14% of the gap off on average, which passed our mark. It missed on 3d metals on a site and in Ge. On 105 measured levels HSE06 was 13% of the gap off on average, which passed our mark. It missed on 3d metals on a site, on interstitials and in Ge. On 98 measured levels DD-RSH-CAM was 16% of the gap off on average, which passed our mark. It missed on 3d metals on a site, on interstitials, in Ge, on single acceptors, on interstitial hydrogen and on 3d metals. The tests of the method as it's run here weren't blind: the calculation, and our rules for which values count, were refined after results on those cases had been seen, though nothing was fitted to them. In earlier blind tests against measurement, all three passed our mark on hydrogen and missed it on single donors, and r²SCAN passed it on 3d metals and missed it on single acceptors. A level in the gap is never negative, so the tally of signs says nothing here."], "members": [{"member": "Pb2ZrTiO6 (R3m)", "r²SCAN": 1.74, "HSE06": 2.1, "DD-RSH-CAM": 2.86}, {"member": "ZrO2 (P2_1/c)", "r²SCAN": 3.07, "HSE06": 3.43, "DD-RSH-CAM": 4.39}, {"member": "ZrO2 (Pca2_1)", "r²SCAN": 3.26, "HSE06": 3.67, "DD-RSH-CAM": 4.5}, {"member": "ZrO2 (P4_2/nmc)", "note": "At a charge of −3 the larger supercell gave no usable energy for its lowest state.", "r²SCAN": 2.85, "HSE06": 3.17, "DD-RSH-CAM": 4.01}, {"member": "ZrSiO4 (I4_1/amd)", "r²SCAN": 4.65, "HSE06": 5.37, "DD-RSH-CAM": 6.96}], "agreement": {"margin": 0.05, "all methods": {"on_each_member's_sign": {"agree": 5, "disagree": 0}, "on_each_pair's_order": {"agree": 10, "disagree": 0}}, "HSE06 against r²SCAN": {"on_each_member's_sign": {"agree": 5, "disagree": 0}, "on_each_pair's_order": {"agree": 10, "disagree": 0}, "mean_difference": 0.434, "mean_absolute_difference_as_percent_of_the_mean_size": 13.9, "mean_absolute_difference_in_changes_between_members_as_percent_of_their_mean_size": 13.6}, "DD-RSH-CAM against r²SCAN": {"on_each_member's_sign": {"agree": 5, "disagree": 0}, "on_each_pair's_order": {"agree": 10, "disagree": 0}, "mean_difference": 1.43, "mean_absolute_difference_as_percent_of_the_mean_size": 45.9, "mean_absolute_difference_in_changes_between_members_as_percent_of_their_mean_size": 40.8}}}, {"quantity": "the acceptor level, at which it turns negative, in eV above the valence-band top", "methods_and_checks": ["Each member is one guest atom in a supercell at one k-point, corrected for the cell's size, and usually by a larger cell in r²SCAN, which in narrow gaps has four. With VASP its structures were searched for in PBEsol and relaxed in r²SCAN, with rVV10 where that is named. The hybrids HSE06 and DD-RSH-CAM, in our DFT code, start mainly from those and from each other's, and r²SCAN's levels are set against HSE06's band edges, so the three aren't independent. Spin–orbit coupling is left out. Where an element has several sites, members may be on different ones. A value that isn't settled is left out, and the members' own records have further doubts. On 104 measured levels r²SCAN was 14% of the gap off on average, which passed our mark. It missed on 3d metals on a site and in Ge. On 105 measured levels HSE06 was 13% of the gap off on average, which passed our mark. It missed on 3d metals on a site, on interstitials and in Ge. On 98 measured levels DD-RSH-CAM was 16% of the gap off on average, which passed our mark. It missed on 3d metals on a site, on interstitials, in Ge, on single acceptors, on interstitial hydrogen and on 3d metals. The tests of the method as it's run here weren't blind: the calculation, and our rules for which values count, were refined after results on those cases had been seen, though nothing was fitted to them. In earlier blind tests against measurement, all three passed our mark on hydrogen and missed it on single donors, and r²SCAN passed it on 3d metals and missed it on single acceptors. A level in the gap is never negative, so the tally of signs says nothing here."], "members": [{"member": "Pb2ZrTiO6 (R3m)", "r²SCAN": 2.48, "HSE06": 2.31, "DD-RSH-CAM": 2.12}, {"member": "ZrO2 (P2_1/c)", "r²SCAN": 2.75, "HSE06": 2.47, "DD-RSH-CAM": 2.62}, {"member": "ZrO2 (Pca2_1)", "r²SCAN": 2.79, "HSE06": 2.57, "DD-RSH-CAM": 2.71}, {"member": "ZrO2 (P4_2/nmc)", "note": "At a charge of −3 the larger supercell gave no usable energy for its lowest state.", "r²SCAN": 3.08, "HSE06": 2.81, "DD-RSH-CAM": 2.92}, {"member": "ZrSiO4 (I4_1/amd)", "r²SCAN": 2.91, "HSE06": 2.41, "DD-RSH-CAM": 2.51}], "agreement": {"margin": 0.05, "all methods": {"on_each_member's_sign": {"agree": 5, "disagree": 0}, "on_each_pair's_order": {"agree": 7, "disagree": 2, "too_close_to_tell": 1}}, "HSE06 against r²SCAN": {"on_each_member's_sign": {"agree": 5, "disagree": 0}, "on_each_pair's_order": {"agree": 7, "disagree": 2, "too_close_to_tell": 1}, "mean_difference": -0.288, "mean_absolute_difference_as_percent_of_the_mean_size": 10.3, "mean_absolute_difference_in_changes_between_members_as_percent_of_their_mean_size": 52.9}, "DD-RSH-CAM against r²SCAN": {"on_each_member's_sign": {"agree": 5, "disagree": 0}, "on_each_pair's_order": {"agree": 7, "disagree": 2, "too_close_to_tell": 1}, "mean_difference": -0.226, "mean_absolute_difference_as_percent_of_the_mean_size": 8.1, "mean_absolute_difference_in_changes_between_members_as_percent_of_their_mean_size": 64.0}}}, {"quantity": "formation energy from the elements at 0 K, with the Fermi level in mid-gap, in eV", "methods_and_checks": ["The guest comes from its element at 0 K, and any atom that it replaces returns to its own, so no compound limits their chemical potentials. The Fermi level is in the middle of HSE06's gap, and each method has its own lowest charge there. The elements have r²SCAN's structures and magnetic orders in each method, but for weak moments and moves worth under 0.05 eV, and any change that r²SCAN found in a larger supercell is added in each. Unless it's noted otherwise, the r²SCAN and rev-vdW-DF2 values are VASP's, shifted by our DFT code's difference from it on single points in r²SCAN. The HSE06 value comes from the same code and supercells as its levels, with no dispersion forces. The rev-vdW-DF2 value comes from single points in VASP on r²SCAN's structures and spins, at each charge within 0.5 eV of the lowest in r²SCAN. HSE06's and rev-vdW-DF2's formation energies haven't been checked against measurements."], "members": [{"member": "Pb2ZrTiO6 (R3m)", "note": "The charge in mid-gap is +1 in r²SCAN, 0 in HSE06, +1 in rev-vdW-DF2. HSE06's value rests on elemental V and Zr, and a hybrid is poorly suited to a metal with partly filled d bands. The shift of VASP's values is 0.25 eV downwards.", "r²SCAN": 2.78, "HSE06": 2.69, "rev-vdW-DF2": 2.64}, {"member": "ZrO2 (P2_1/c)", "note": "The charge in mid-gap is 0 in r²SCAN, −1 in HSE06, 0 in rev-vdW-DF2. HSE06's value rests on elemental V and Zr, and a hybrid is poorly suited to a metal with partly filled d bands.", "r²SCAN": 4.28, "HSE06": 3.77, "rev-vdW-DF2": 4.31}, {"member": "ZrO2 (Pca2_1)", "note": "The charge in mid-gap is 0 in r²SCAN, −1 in HSE06, 0 in rev-vdW-DF2. HSE06's value rests on elemental V and Zr, and a hybrid is poorly suited to a metal with partly filled d bands.", "r²SCAN": 4.16, "HSE06": 3.56, "rev-vdW-DF2": 4.24}, {"member": "ZrO2 (P4_2/nmc)", "note": "The charge in mid-gap is +1 in r²SCAN, −1 in HSE06, +1 in rev-vdW-DF2. HSE06's value rests on elemental V and Zr, and a hybrid is poorly suited to a metal with partly filled d bands. The shift of VASP's values is 0.26 eV downwards. At a charge of −3 the larger supercell gave no usable energy for its lowest state.", "r²SCAN": 3.99, "HSE06": 3.63, "rev-vdW-DF2": 3.89}, {"member": "ZrSiO4 (I4_1/amd)", "note": "The charge in mid-gap is −1 in r²SCAN, −1 in HSE06, 0 in rev-vdW-DF2. HSE06's value rests on elemental V and Zr, and a hybrid is poorly suited to a metal with partly filled d bands.", "r²SCAN": 5.17, "HSE06": 4.4, "rev-vdW-DF2": 5.39}], "agreement": {"margin": 0.1, "all methods": {"on_each_member's_sign": {"agree": 5, "disagree": 0}, "on_each_pair's_order": {"agree": 8, "disagree": 0, "too_close_to_tell": 2}}, "HSE06 against r²SCAN": {"on_each_member's_sign": {"agree": 5, "disagree": 0}, "on_each_pair's_order": {"agree": 9, "disagree": 0, "too_close_to_tell": 1}, "mean_difference": -0.466, "mean_absolute_difference_as_percent_of_the_mean_size": 11.4, "mean_absolute_difference_in_changes_between_members_as_percent_of_their_mean_size": 31.6}, "rev-vdW-DF2 against r²SCAN": {"on_each_member's_sign": {"agree": 5, "disagree": 0}, "on_each_pair's_order": {"agree": 9, "disagree": 0, "too_close_to_tell": 1}, "mean_difference": 0.018, "mean_absolute_difference_as_percent_of_the_mean_size": 2.8, "mean_absolute_difference_in_changes_between_members_as_percent_of_their_mean_size": 17.8}}}]}